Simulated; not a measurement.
{"formula": "CdSe", "space_group": "R3m", "property": "thermal expansion", "method": {"name": "the quasi-harmonic approximation to first order (Grüneisen's relation), by finite displacements in r²SCAN+rVV10", "program": "The DFT code for the forces and stresses, with our own scripts for the phonons and their sums", "known_error": "In our test of r²SCAN on 31 insulators without moments, mostly simple and all bonded in three dimensions, the mean coefficient near 300 K was typically 9% from the measured one, and nine in ten were within 20%, while the seven whose axes were compared, all uniaxial, were typically 1 × 10⁻⁶/K off along an axis and 4 at worst, which a crystal that expands more may exceed."}, "notes": ["The phonons are frozen waves at 7 special wavevectors, in supercells of up to 24 atoms, with the crystal pulled and pushed by up to 0.8%.", "The modes and the stiffness are kept as at 0 K, so above 300 K a real crystal's coefficient usually rises further than these do.", "The full quasi-harmonic approximation, which lets the crystal soften as it swells and here, as a simplification, takes each frequency as a straight line in the strain, tends to overshoot in insulators.", "The listed modes are at the volume of 0 K, and their Grüneisen parameters are for pressure from all sides. A single mode's is less sure than a group's, above all at a low frequency.", "Left out are defects, melting and other changes of phase, and any anharmonicity beyond the modes' shift with strain.", "A mean coefficient is over the directions, and at one temperature unless a range is named. The bulk moduli are Reuss's bound. Those at 0 and 300 K are the static lattice's at those temperatures' volumes, so they have only the softening that comes from swelling. The modes are grouped by frequency, and their Grüneisen parameters are weighted by heat capacity. Those, the thermal pressures and any compliances are at the volume of 0 K with zero-point motion, and the mean coefficient is the thermal pressure over three times the modulus there.", "Wavevectors q are in the reciprocal axes of the conventional cell."], "caution": "Some of these results are doubtful; see the notes after them.", "structure": {"cell": {"a": 4.315, "c": 31.698}, "sites": [["Cd", "3a", 0, 0, 0], ["Cd", "3a", 0, 0, 0.2222], ["Cd", "3a", 0, 0, 0.4445], ["Se", "3a", 0, 0, 0.0835], ["Se", "3a", 0, 0, 0.3056], ["Se", "3a", 0, 0, 0.5279]], "relaxed_in": "r²SCAN+rVV10", "starting_structure": "a calculated one from the Alexandria database"}, "values": {"mean_linear_expansion_at_300_K_1e-6_per_K": 2.7, "expansion_by_axis_at_300_K_1e-6_per_K": {"a": 2.9, "b": 2.9, "c": 2.2}, "thermal_pressure_by_axis_at_300_K_MPa_per_K": {"a": 0.44, "b": 0.44, "c": 0.41}, "compliances_at_0_K_per_TPa": {"S11 + S12": 12.1, "S13": -5.75, "S33": 17.6}, "mean_linear_expansion_by_temperature_1e-6_per_K": {"100 K": null, "200 K": 2.1, "300 K": 2.7, "400 K": 2.9, "500 K": 3.0, "700 K": 3.1, "1000 K": 3.1, "1300 K": 3.2}, "mean_linear_expansion_from_300_to_1000_K_1e-6_per_K": 3.0, "fully_quasi_harmonic_expansion_at_300_K_1e-6_per_K": 2.8, "mean_gruneisen_parameter_at_300_K": 0.31, "mean_frequency_by_third_of_the_modes_cm-1": {"lowest": 42, "middle": 142, "highest": 186}, "gruneisen_parameter_by_third_of_the_modes": {"lowest": -2.1, "middle": 1.4, "highest": 1.7}, "part_of_mean_expansion_by_third_of_the_modes_1e-6_per_K": {"lowest": -6.4, "middle": 4.2, "highest": 4.9}, "thermal_pressure_at_300_K_MPa_per_K": 0.43, "zero_point_swelling_percent_of_volume": 0.29, "volume_at_300_K_Å3_per_atom": 28.49, "density_at_300_K_g_per_cm3": 5.58, "static_bulk_modulus_GPa": 54, "bulk_modulus_at_0_K_GPa": 53, "bulk_modulus_at_300_K_GPa": 53, "heat_capacity_at_constant_pressure_at_300_K_J_per_K_mol_atoms": 24.1, "specific_heat_at_300_K_J_per_g_K": 0.252, "calculated_wavevectors": [{"at": "q = (0, 0, 3/2)", "percent_of_zone": 6.2, "modes_as_cm-1_and_gruneisen_parameter": [[21, -2.0], [21, -2.0], [21, -1.9], [21, -1.9], [32, -3.8], [32, -3.8], [59, 1.1], [59, 1.1], [123, 0.7], [168, 1.8], [168, 1.8], [169, 1.8], [169, 1.8], [173, 1.92], [173, 1.92], [188, 1.64], [202, 1.27], [202, 1.26]]}, {"at": "q = (0, 1/4, 5/4)", "percent_of_zone": 25.0, "modes_as_cm-1_and_gruneisen_parameter": [[33, -2.4], [33, -2.1], [34, -2.0], [39, -1.4], [40, -3.0], [58, -0.9], [86, 1.2], [94, 1.1], [122, 1.1], [173, 1.89], [173, 1.89], [173, 1.75], [174, 1.74], [176, 1.82], [178, 1.94], [191, 1.77], [196, 1.34], [198, 1.27]]}, {"at": "q = (1/4, 0, 1)", "percent_of_zone": 12.5, "modes_as_cm-1_and_gruneisen_parameter": [[28, -2.5], [30, -2.1], [37, -2.3], [39, -2.9], [41, -1.6], [58, -0.9], [84, 1.1], [97, 1.2], [120, 1.1], [172, 1.87], [172, 1.9], [175, 1.91], [175, 1.55], [177, 1.88], [178, 1.94], [192, 1.73], [195, 1.33], [198, 1.3]]}, {"at": "q = (1/2, 0, 1/2)", "percent_of_zone": 6.2, "modes_as_cm-1_and_gruneisen_parameter": [[31, -3.9], [37, -3.6], [40, -3.5], [40, -3.4], [48, -1.3], [52, -1.5], [116, 0.8], [128, 1.2], [134, 1.1], [173, 1.69], [175, 1.91], [176, 1.56], [179, 1.59], [181, 1.94], [181, 1.95], [182, 1.74], [188, 1.73], [192, 1.78]]}, {"at": "q = (0, 1/2, 1)", "percent_of_zone": 12.5, "modes_as_cm-1_and_gruneisen_parameter": [[35, -3.5], [36, -3.3], [37, -3.1], [40, -4.0], [49, -1.2], [51, -1.8], [119, 1.0], [125, 0.9], [135, 1.3], [172, 1.42], [177, 1.93], [177, 1.92], [178, 1.72], [178, 1.86], [183, 1.95], [184, 1.52], [187, 1.73], [192, 1.81]]}, {"at": "q = (1/4, 1/4, 3/4)", "percent_of_zone": 25.0, "modes_as_cm-1_and_gruneisen_parameter": [[37, -3.2], [41, -2.0], [49, -1.4], [53, -1.1], [54, -1.3], [57, -1.2], [109, 1.1], [123, 1.1], [128, 1.3], [168, 1.5], [174, 1.78], [176, 1.76], [179, 1.79], [181, 1.73], [184, 1.86], [189, 1.78], [191, 1.77], [193, 1.71]]}, {"at": "q = (1/4, 1/4, 3/2)", "percent_of_zone": 12.5, "modes_as_cm-1_and_gruneisen_parameter": [[34, -3.6], [37, -3.0], [50, -1.3], [53, -1.1], [54, -1.4], [59, -1.1], [116, 1.1], [117, 1.1], [129, 1.3], [166, 1.4], [175, 1.93], [177, 1.95], [178, 1.63], [181, 1.6], [184, 1.86], [189, 1.72], [191, 1.76], [193, 1.77]]}]}, "measured": ["Measured on CdSe (P63mc): bulk modulus 54 GPa (polycrystal, 298 K).", "Measured on CdSe (P63mc): bulk modulus 55 GPa.", "Measured on CdSe (cadmoselite, wurtzite type, P63mc): density 5.66 g/cm³ (X-ray density).", "Measured on CdSe (P63mc): density 5.66 g/cm³.", "Measured on CdSe (wurtzite, P63mc): density 5.63 g/cm³.", "Measured on CdSe (wurtzite, P63mc): heat capacity 49.6 J/(mol K) (298 K).", "Measured on CdSe (P63mc): heat capacity 11.855 cal/(mol K) (298 K).", "Measured on CdSe (P63mc): heat capacity 11.8 cal/(mol K), or 24.7 J/(K·mol of atoms).", "Measured on CdSe (P63mc): linear thermal expansion coefficient 3.8 10⁻⁶/K (300 K).", "Measured on CdSe (wurtzite, P63mc): linear thermal expansion coefficient 4.4 10⁻⁶/K (in the basal plane, 300 K).", "Measured on CdSe (hexagonal, P63mc): linear thermal expansion coefficient 2.8 10⁻⁶/K (single crystal, along c).", "Measured on CdSe (P63mc): linear thermal expansion coefficient 2.76 10⁻⁶/K (along c, 300 K, handbook value).", "Measured on CdSe (P63mc): volume 28.05 Å³/atom (diffraction)."], "ground_state": {"method": "r²SCAN+rVV10", "program": "dft", "energy_above_hull_meV_per_atom": 0, "magnetic_order": "none"}, "notes_on_the_results": {"notes": ["As a check, a set that samples the zone more coarsely (2 special wavevectors, in supercells of up to 24 atoms) gives a mean coefficient of 3.1 × 10⁻⁶/K and a mean Grüneisen parameter of 0.35, both at 300 K. Along an axis the two sets' coefficients differ by up to 0.6 × 10⁻⁶/K. Both sets were chosen by the learned potentials PET-OMAD and PET-MAD, which give 4.2 and 5.9 × 10⁻⁶/K for the mean coefficient at 300 K, on structures that the potentials relaxed and DFT didn't.", "At 100 K these wavevectors give a mean coefficient of −0.2 × 10⁻⁶/K, which may be far off and isn't counted as a result, since they stand poorly for the lowest modes.", "In the coarser set of wavevectors, the Grüneisen parameters of the groups of modes differ by up to 0.12, and their mean frequencies by up to 3%.", "Modes with a negative Grüneisen parameter, which stiffen as the crystal swells, take 6.4 × 10⁻⁶/K from the mean coefficient, which is 70% of what the rest adds. In the coarser set that share is 66%. They lie at 39 cm⁻¹ on average, with 69% of their kinetic energy on Cd.", "In DFT the crystal has no imaginary mode at the wavevectors that were calculated for these numbers, near the volume that zero-point motion gives it. It is stable throughout the zone in the learned potentials PET-OMAD, PET-MAD and PET-OMat, on structures that the potentials relaxed and DFT didn't.", "A separate calculation of its harmonic spectrum, by frozen waves, found no imaginary mode at its own wavevectors.", "The remaining notes are on the crystal's structure and ground state.", "At its size, the gap in r²SCAN+rVV10 is typically 20 to 40% too narrow, by our tests, and can be under half the real one."]}, "run_times": {"this_property": ["The learned potential PET-OMAD, relaxation, and quasi-harmonic phonons in supercells (6-atom unit cell): 91 s on 4 vCPUs (AMD EPYC).", "The learned potential PET-MAD, relaxation, and quasi-harmonic phonons in supercells (6-atom unit cell): 1.9 min on 4 vCPUs (AMD EPYC).", "The learned potential PET-OMat, relaxation, and quasi-harmonic phonons in supercells (6-atom unit cell): 89 s on 4 vCPUs (AMD EPYC).", "r²SCAN+rVV10 single point, 20 runs (6 atoms, 147 k-points): 5 to 8 s each on 4 vCPUs (AMD EPYC), summing to 2.0 min.", "r²SCAN+rVV10 single point, 324 runs: from 7 s (12 atoms, 70 k-points) to 2.1 min (24 atoms, 42 k-points) on 16 vCPUs, summing to 2.2 h.", "Together these used 35 vCPU-hours."]}}